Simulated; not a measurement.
{"formula": "BaNi2Sn2O7", "space_group": "I4/mmm", "property": "Raman spectrum", "method": {"name": "harmonic modes at Γ, from force constants by displacements in r²SCAN+U, and Raman tensors by perturbation theory in PBEsol, with Placzek's formula for a powder's areas at 532 nm and 300 K, off resonance", "program": "The DFT code, with our own scripts for the modes, their symmetries and their areas", "known_error": "In our tests on 11 magnets with a gap, ten of them with a U, half of 62 measured Raman lines were met within 1.2%, and nine in ten within 3.8%."}, "notes": ["Strongest means of largest area. Widths aren't calculated, and a narrow line may stand taller.", "At third order the DFT code takes a magnet only in a GGA without a U, whose gap is usually far too narrow, and the response may then be several times too large. So the lines' areas, the permittivity and any longitudinal frequency are unsettled, and nothing that rests on them counts as a value.", "Only a few kinds of bond are examined in naming a mode's motion, so it may also stretch others.", "The magnetic order has less symmetry than the atoms, and the modes are averaged over its domains, so any splitting that it causes is left out.", "Scattering by magnons is left out.", "The values leave out spin–orbit coupling.", "The remaining notes are on the crystal's structure and ground state.", "In our tests on oxides of divalent Mn or Ni, the gap in r²SCAN with a U was mostly too narrow, by up to 1.8 eV.", "r²SCAN+U can choose the wrong magnetic order, or give one to a crystal that really has none."], "caution": "Some of these results are doubtful; see the notes after them.", "structure": {"cell": {"a": 4.152, "c": 16.966}, "sites": [["Ba", "2a", 0, 0, 0], ["Ni", "4d", 0, 0.5, 0.25], ["Sn", "4e", 0, 0, 0.3809], ["O", "2b", 0, 0, 0.5], ["O", "4e", 0, 0, 0.2607], ["O", "8g", 0, 0.5, 0.1235]], "relaxed_in": "r²SCAN+U (U = 2.4 eV on Ni)", "starting_structure": "a calculated one from the Alexandria database"}, "values": {"lines_allowed_by_symmetry": 10, "strongest_line_cm-1": null, "strongest_line_percent_of_area": null, "strongest_line_efficiency_1e-9_per_cm_per_sr": null, "total_efficiency_1e-9_per_cm_per_sr": null, "lines": [{"frequency_cm-1": 115, "symmetry": "Eg", "area_percent_of_strongest": null, "kinetic_energy_and_motion": "Sn 85%"}, {"frequency_cm-1": 184, "symmetry": "B1g", "area_percent_of_strongest": null, "kinetic_energy_and_motion": "Ni 90%"}, {"frequency_cm-1": 221, "symmetry": "A1g", "area_percent_of_strongest": null, "kinetic_energy_and_motion": "Sn 82%, O 18%"}, {"frequency_cm-1": 226, "symmetry": "Eg", "area_percent_of_strongest": null, "kinetic_energy_and_motion": "Ni 66%, O 33%"}, {"frequency_cm-1": 277, "symmetry": "Eg", "area_percent_of_strongest": null, "kinetic_energy_and_motion": "O 67%, Ni 23%"}, {"frequency_cm-1": 294, "symmetry": "B1g", "area_percent_of_strongest": null, "kinetic_energy_and_motion": "O 90%; stretches Ni–O"}, {"frequency_cm-1": 435, "symmetry": "A1g", "area_percent_of_strongest": null, "kinetic_energy_and_motion": "O 93%; stretches Ni–O"}, {"frequency_cm-1": 448, "symmetry": "Eg", "area_percent_of_strongest": null, "kinetic_energy_and_motion": "O 92%; stretches Ni–O"}, {"frequency_cm-1": 576, "symmetry": "A1g", "area_percent_of_strongest": null, "kinetic_energy_and_motion": "O 88%; stretches Sn–O"}, {"frequency_cm-1": 612, "symmetry": "Eg", "area_percent_of_strongest": null, "kinetic_energy_and_motion": "O 96%; stretches Sn–O"}], "optical_modes_by_where_symmetry_allows_them": {"Raman": "3A1g + 2B1g + 5Eg", "infrared": "5A2u + 6Eu", "neither Raman nor infrared": "B2u"}, "mean_electronic_permittivity_in_PBEsol": null}, "ground_state": {"method": "r²SCAN+U", "program": "dft", "energy_above_hull_meV_per_atom": 49, "magnetic_order": "antiferromagnetic"}, "notes_on_the_results": {"notes": ["By the unsettled areas, the line of largest area, at 576 cm⁻¹ and of symmetry A1g, has an efficiency of 3244 × 10⁻⁹ per cm and steradian, and 53% of the area of all the lines. Together, they have 6144 × 10⁻⁹ per cm and steradian.", "In the vibration at 576 cm⁻¹, with the largest move of an atom taken as 0.1 Å, the first-order changes of length include −0.01 to +0.11 Å for Sn–O (2.02 to 2.08 Å long, and changing most at 2.04).", "For the three strongest lines by the unsettled areas, the sites with at least 15% of the kinetic energy are: O2 (85%) in the A1g line at 576 cm⁻¹; Sn (82%) in the A1g line at 221 cm⁻¹; O3 (85%) in the A1g line at 435 cm⁻¹. An element's sites are numbered in the structure's order.", "With a least direct gap of only 0.36 eV in PBEsol, the Raman strengths are rough, and in our test a gap of 1.2 eV gave ZnO the wrong strongest line. They grow fast as a gap narrows, so any error in the gap shows in them, and a laser of 2.33 eV that is near the real gap, or above it, gives other strengths, by resonance.", "A separate calculation of its harmonic spectrum, by frozen waves, found no imaginary mode at its own wavevectors."]}, "run_times": {"this_property": ["r²SCAN+U finite-difference Γ-point phonons with their ground state (24 atoms, 75 k-points, spin-polarised): 9.6 min on 16 vCPUs (Intel Xeon).", "PBEsol single point, 2 runs (24 atoms, 36 k-points, spin-polarised): 13 to 35 s each on 4 vCPUs (Intel Xeon).", "PBEsol single point (24 atoms, 160 k-points, spin-polarised): 8 s on 16 vCPUs (AMD EPYC).", "PBEsol DFPT Raman tensors and χ⁽²⁾ with their ground state (24 atoms, 4×4×4 k-mesh, 384-point k-mesh for the field's response in a reduced basis, spin-polarised): 2.1 h on 32 vCPUs (Intel Xeon).", "PBEsol single point with band energies, 2 runs (24 atoms, 160 k-points, spin-polarised): 18 s (bands at 30 k-points) and 39 s (bands at 99 k-points) on 16 vCPUs (Intel Xeon).", "Together these used 69 vCPU-hours."]}}